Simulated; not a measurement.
{"formula": "Cu3TaTe2Se2", "space_group": "Cmm2", "property": "electronic permittivity and Born charges", "method": {"name": "HSE06 perturbation theory, with the ions held, on the structure from r²SCAN+rVV10", "program": "dft", "known_error": "In our tests of HSE06 on 19 crystals without moments, the electronic permittivity was typically 2% from the measured one, and at worst 35% too low."}, "notes": ["The indices and the reflectance, at normal incidence, hold well below the gap and above the vibrations, and the polarisability is by Clausius and Mossotti's relation. A single permittivity is a mean over directions, and the single index and the reflectance follow from the mean electronic permittivity. The principal indices are listed lowest first, and the birefringence is their spread.", "Tensors have x along a and y in the plane of a and b, and a Born tensor is that of the atom at its site's listed position, with a row for each direction of the field. An element's sites are numbered in the structure's order.", "The structure's stability wasn't tested in HSE06.", "The values leave out spin–orbit coupling.", "The remaining notes are on the crystal's structure and ground state.", "r²SCAN+rVV10 puts Cu's and Ag's filled d levels too high, so such a compound's gap is typically 0.6 to 1.1 eV too narrow, and can close."], "caution": "Some of these results are doubtful; see the notes after them.", "structure": {"cell": {"a": 8.081, "b": 8.254, "c": 5.738}, "sites": [["Cu", "2a", 0, 0, 0], ["Cu", "4c", 0.25, 0.25, 0.4886], ["Ta", "2a", 0, 0, 0.495], ["Te", "4d", 0.2685, 0, 0.7599], ["Se", "4e", 0, 0.2414, 0.2489]], "relaxed_in": "r²SCAN+rVV10", "starting_structure": "a calculated one from the Materials Project"}, "values": {"electronic_permittivity": 7.07, "refractive_index": 2.66, "principal_refractive_indices": [2.615, 2.63, 2.732], "birefringence": 0.117, "reflectance_below_the_gap": 0.206, "electronic_polarisability_Å3_per_formula_unit": 30.6, "electronic_permittivity_tensor": [[7.46, 0, 0], [0, 6.84, 0], [0, 0, 6.92]], "born_charges_e": [{"site": "Cu1", "mean": 0.27, "tensor": [[0.25, 0, 0], [0, 0.3, 0], [0, 0, 0.25]]}, {"site": "Cu2", "mean": 0.29, "tensor": [[0.29, -0.03, 0], [0.02, 0.28, 0], [0, 0, 0.3]]}, {"site": "Ta", "mean": 1.69, "tensor": [[1.64, 0, 0], [0, 1.7, 0], [0, 0, 1.74]]}, {"site": "Te", "mean": -0.46, "tensor": [[-0.97, 0, -0.73], [0, 0.02, 0], [-0.67, 0, -0.43]]}, {"site": "Se", "mean": -0.81, "tensor": [[-0.27, 0, 0], [0, -1.3, 0.69], [0, 0.73, -0.86]]}]}, "ground_state": {"method": "r²SCAN+rVV10", "program": "dft", "energy_above_hull_meV_per_atom": 2, "magnetic_order": "none"}, "notes_on_the_results": {"notes": ["Where the gap without exact exchange is narrow or closed, as it is here, HSE06's electronic permittivity can be far off."]}, "run_times": {"this_property": ["HSE06 single point (8 atoms, 3×3×3 k-mesh): 33 s on 16 vCPUs (Intel Xeon).", "HSE06 DFPT permittivity and Born charges with their ground state (8 atoms, 3×3×3 k-mesh, further k-points of its own for the field's response): 3.5 min on 16 vCPUs (Intel Xeon).", "Together these used 65 vCPU-minutes."]}}